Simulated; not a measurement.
{"material": "amorphous SiO₂/largely crystalline HfO₂ with an oxide layer of P", "family": "dipole layers between amorphous silica and largely crystalline hafnia", "design": {"dopant": "P", "codopant": null, "share": 50}, "added_cations_1e14_per_cm2": {"P": 7.26}, "method": "Learned potentials made this structure. NEP89 quenched the two films, and PET-MAD relaxed them, and then, with every mass set to 25 u, melted the middle of the stack at 5000 K, held it at 3200 K for 4.5 ps, cooled it to 1400 K in 9 ps and then to 100 K, and relaxed it. r²SCAN at 500 eV (PAW, Γ point, dipole correction) then relaxed it for up to 12 steps, towards 0.12 eV/Å. Atoms tagged 0 stayed where the potentials put them, and those tagged 2 moved as one body. The undoped stacks' and crystalline oxides' values were calculated beforehand in the DFT code, with the same PAW files. A threshold shift is the vacuum step of a blank, which is the same stack with a layer of HfO₂, less this stack's. In trials with P alone, no chain of bonds joined the silica to the hafnia in 3 of 16 cells. The shift of such a cell is that of two separate faces with the oxide between them, and not of a bonded gate stack.", "check_against_measurements": "This method missed its check: for six elements, differences between mean shifts were 0.32 V off, where 0.25 was allowed and predicting no change gives 0.44. That supports a large change's direction, and not its size. The other quantities are unchecked. No measured shift was compared for P.", "limits": "There is no silicon channel, gate metal or fixed charge, and the layer was put at the interface by hand. The potentials have no explicit long-range electrostatics. PET-MAD's energies favour large dipoles more than r²SCAN's do, so it probably exaggerates differences between layers. The slab's free faces can set its gap. The melt's height is fixed by an assumed volume for each oxide, which the added thickness mostly repeats.", "note": "This is one small glass. Its step scatters from glass to glass by 0.6 to 1.2 V, depending on the layer, so only the mean of many is a prediction. A state's shares are as the DFT code divides it among the atoms, and another division would give other shares.", "zero_of_the_shifts": "The blank only adds HfO₂ to HfO₂, which should shift nothing, yet its vacuum step lies 0.26 ± 0.05 V from that of the stack with no layer, for an unknown cause. So the zero of these shifts is unsure by about that much, and those from the blank were mostly more negative than the measured ones.", "threshold_shift_of_all_cells_V": {"mean": -0.386, "standard_error": 0.126, "cells": 123, "mean_from_the_stack_with_no_layer": -0.117}, "r2SCAN": {"vacuum_step_hafnia_less_silica_eV": -0.985, "slab_gap_eV": 4.344, "highest_filled_state_shares": {"O": 0.93, "Si": 0.0, "Hf": 0.06, "P": 0.0}, "lowest_empty_state_shares": {"O": 0.39, "Si": 0.0, "Hf": 0.6, "P": 0.01}, "threshold_shift_V": -0.623, "largest_force_left_eV_per_angstrom": 0.119, "dopants": {"P": {"effective_coordination_number": 3.9, "oxygen_bond_angstrom": 1.532, "share_of_its_oxygens_on_Si": 0.07, "share_of_its_oxygens_on_Hf": 0.71}}, "Si_O_Si_bridges": 47, "oxygens_on_one_Si": 2, "O_O_bonds": 0}, "structure_from_the_learned_potentials": {"cell_angstrom": [10.5, 10.5, 30.0], "elements": "O O O Si O Si O Si O O O Si Si O Si O Si O O Si O O O Si Si O O O Si Si O Si O Si O Si O Si O Si O O Si O Si O O O O Si O O O O O O O O O O Si O Si O Si O O O O O Si O Hf Hf O Hf O O O O O O Hf O Hf Hf O Hf O Hf O O O O O Hf Hf Hf O O Hf O Hf O O O O Hf Hf O O O Hf O O O Hf O O Hf O O O Hf O O O O O O Hf O Hf O O O Hf O O Hf O O Hf O O O O O O O O O P O O P O P O O P O P P O O P P O O O O", "tags": "1110100110100011111010010000001110010101011001001011010100111100100011102221121221221211112211121112121211212121221211222122212121112122121212211111111111111111111111111111", "positions_angstrom": [[2.511, 5.869, 9.765], [4.042, 2.042, 11.817], [4.639, 0.375, 9.75], [3.048, 6.274, 8.314], [5.054, 6.24, 10.244], [3.704, 4.766, 5.849], [3.866, 1.414, 7.359], [4.41, 0.533, 11.374], [0.733, 9.089, 11.927], [5.513, 8.206, 5.234], [7.353, 5.763, 11.628], [8.765, 9.824, 6.167], [5.03, 0.634, 8.176], [2.208, 0.648, 5.41], [2.236, 8.992, 11.314], [5.717, 0.048, 12.234], [5.635, 7.161, 8.94], [8.846, 8.17, 11.4], [8.527, 1.601, 9.66], [8.962, 6.721, 6.358], [5.971, 4.564, 17.323], [8.94, 5.704, 7.638], [10.147, 10.12, 5.322], [3.561, 6.201, 10.958], [7.987, 1.631, 8.153], [7.657, 6.452, 5.387], [0.04, 3.918, 8.795], [5.44, 9.821, 7.285], [5.764, 9.775, 5.678], [8.961, 4.293, 8.434], [3.208, 10.118, 11.928], [7.414, 7.386, 11.313], [1.103, 1.382, 9.03], [3.611, 1.467, 5.759], [2.461, 5.691, 5.246], [6.139, 9.408, 13.284], [8.666, 0.412, 7.356], [9.027, 1.912, 11.157], [1.766, 6.825, 7.493], [0.972, 10.256, 8.96], [6.324, 6.992, 7.431], [7.871, 4.446, 9.589], [3.917, 3.474, 11.09], [6.371, 1.542, 8.226], [6.106, 6.777, 5.826], [9.161, 0.406, 11.843], [8.414, 3.063, 7.504], [5.112, 5.533, 5.423], [2.121, 9.394, 9.739], [1.471, 6.856, 5.884], [6.828, 7.837, 9.827], [10.088, 9.767, 9.663], [4.819, 0.511, 5.082], [10.35, 0.835, 17.492], [8.879, 8.308, 6.763], [5.553, 3.721, 10.725], [3.632, 4.993, 7.469], [3.628, 3.132, 5.436], [3.015, 7.576, 11.619], [0.018, 2.604, 11.074], [9.796, 9.486, 11.242], [6.572, 8.072, 12.522], [1.202, 9.896, 5.829], [1.726, 8.403, 5.349], [7.104, 4.236, 10.993], [1.096, 9.805, 7.433], [4.09, 7.516, 8.512], [7.354, 10.024, 5.35], [7.946, 3.017, 11.758], [2.539, 3.255, 10.126], [0.964, 2.853, 9.745], [10.402, 6.494, 5.616], [4.074, 9.407, 24.484], [9.33, 9.402, 24.496], [5.22, 0.654, 24.918], [2.958, 9.362, 20.753], [1.591, 3.938, 21.21], [0.294, 2.402, 23.099], [3.878, 8.765, 18.953], [5.546, 5.906, 23.099], [5.216, 4.157, 24.913], [1.974, 5.877, 19.397], [4.07, 5.903, 24.483], [8.076, 2.402, 22.913], [3.631, 1.472, 18.084], [1.412, 0.654, 23.381], [9.268, 8.008, 20.304], [7.179, 6.127, 16.903], [7.442, 1.703, 18.765], [8.033, 6.061, 20.61], [0.297, 9.404, 23.101], [8.072, 5.906, 22.912], [5.437, 0.772, 17.627], [1.904, 2.3, 19.15], [7.376, 4.134, 21.026], [1.406, 7.653, 23.377], [0.726, 4.173, 19.42], [3.169, 2.593, 20.913], [6.923, 7.639, 21.304], [2.78, 0.659, 24.856], [2.005, 6.062, 16.266], [10.474, 7.648, 24.911], [3.457, 6.038, 20.852], [5.216, 7.654, 24.914], [4.215, 4.179, 21.262], [6.849, 0.69, 21.311], [8.034, 0.654, 24.874], [7.837, 9.389, 20.797], [4.071, 2.403, 24.486], [3.398, 6.997, 14.995], [2.819, 5.9, 22.894], [1.228, 9.394, 19.392], [1.408, 4.152, 23.379], [2.825, 9.415, 22.896], [2.295, 7.846, 17.252], [5.552, 9.407, 23.104], [8.063, 2.238, 20.704], [3.601, 5.175, 17.131], [2.777, 4.155, 24.852], [9.328, 2.4, 24.496], [0.291, 5.901, 23.096], [7.476, 6.414, 18.755], [8.031, 7.654, 24.869], [6.662, 4.154, 23.395], [10.473, 4.151, 24.913], [3.867, 0.798, 20.032], [2.824, 2.402, 22.895], [8.907, 5.26, 16.341], [2.777, 7.656, 24.846], [1.622, 0.681, 21.273], [0.418, 0.791, 19.578], [0.884, 10.301, 15.353], [9.326, 5.9, 24.495], [9.932, 5.567, 20.056], [8.03, 4.153, 24.869], [8.08, 9.412, 22.913], [0.516, 7.438, 19.558], [10.478, 0.651, 24.916], [4.155, 7.817, 21.225], [6.666, 0.655, 23.398], [9.278, 0.364, 20.581], [5.55, 2.404, 23.105], [6.661, 7.655, 23.396], [4.866, 8.874, 14.2], [9.863, 2.712, 19.842], [1.949, 4.322, 15.049], [1.62, 7.67, 21.243], [7.268, 9.961, 14.348], [4.789, 5.75, 19.227], [6.97, 9.724, 18.956], [0.142, 6.663, 17.559], [6.761, 1.85, 15.126], [6.839, 0.473, 18.107], [5.914, 6.905, 15.425], [4.325, 3.317, 18.708], [1.601, 3.272, 16.08], [3.585, 4.87, 11.898], [9.735, 6.596, 16.283], [7.583, 0.032, 16.771], [0.284, 6.574, 15.178], [4.671, 4.713, 18.127], [1.074, 4.152, 17.271], [0.04, 0.81, 15.969], [7.596, 0.676, 15.307], [2.894, 10.287, 17.23], [4.6, 8.552, 16.622], [3.346, 8.882, 17.559], [4.676, 7.754, 15.253], [8.63, 7.642, 16.295], [0.442, 2.354, 15.577], [9.14, 0.881, 15.16], [2.764, 2.391, 16.477]]}, "structure_after_r2SCAN": {"cell_angstrom": [10.5, 10.5, 30.0], "elements": "O O O Si O Si O Si O O O Si Si O Si O Si O O Si O O O Si Si O O O Si Si O Si O Si O Si O Si O Si O O Si O Si O O O O Si O O O O O O O O O O Si O Si O Si O O O O O Si O Hf Hf O Hf O O O O O O Hf O Hf Hf O Hf O Hf O O O O O Hf Hf Hf O O Hf O Hf O O O O Hf Hf O O O Hf O O O Hf O O Hf O O O Hf O O O O O O Hf O Hf O O O Hf O O Hf O O Hf O O O O O O O O O P O O P O P O O P O P P O O P P O O O O", "tags": "1110100110100011111010010000001110010101011001001011010100111100100011102221121221221211112211121112121211212121221211222122212121112122121212211111111111111111111111111111", "positions_angstrom": [[2.504, 5.877, 9.762], [4.032, 2.056, 11.814], [4.574, 0.391, 9.72], [3.048, 6.274, 8.314], [5.045, 6.224, 10.229], [3.704, 4.766, 5.849], [3.866, 1.414, 7.359], [4.336, 0.548, 11.335], [0.7, 9.043, 11.918], [5.513, 8.206, 5.234], [7.358, 5.748, 11.618], [8.765, 9.824, 6.167], [5.03, 0.634, 8.176], [2.208, 0.648, 5.41], [2.2, 8.986, 11.302], [5.645, -0.026, 12.111], [5.629, 7.147, 8.935], [8.783, 8.195, 11.429], [8.529, 1.607, 9.658], [8.962, 6.721, 6.358], [5.494, 4.598, 17.133], [8.94, 5.704, 7.638], [10.147, 10.12, 5.322], [3.556, 6.205, 10.954], [7.987, 1.631, 8.153], [7.657, 6.452, 5.387], [0.04, 3.918, 8.795], [5.44, 9.821, 7.285], [5.764, 9.775, 5.678], [8.961, 4.293, 8.434], [3.104, 10.178, 11.889], [7.381, 7.368, 11.311], [1.109, 1.372, 9.036], [3.611, 1.467, 5.759], [2.461, 5.691, 5.246], [5.942, 9.324, 13.184], [8.666, 0.412, 7.356], [9.031, 1.91, 11.156], [1.766, 6.825, 7.493], [0.957, 10.247, 8.961], [6.324, 6.992, 7.431], [7.868, 4.439, 9.584], [3.918, 3.482, 11.081], [6.371, 1.542, 8.226], [6.106, 6.777, 5.826], [9.159, 0.409, 11.843], [8.414, 3.063, 7.504], [5.112, 5.533, 5.423], [2.092, 9.357, 9.723], [1.471, 6.856, 5.884], [6.818, 7.824, 9.817], [10.073, 9.766, 9.671], [4.819, 0.511, 5.082], [9.964, 0.938, 17.24], [8.879, 8.308, 6.763], [5.552, 3.721, 10.713], [3.632, 4.993, 7.469], [3.628, 3.132, 5.436], [3.028, 7.596, 11.598], [0.022, 2.596, 11.067], [9.767, 9.481, 11.249], [6.452, 7.985, 12.49], [1.202, 9.896, 5.829], [1.726, 8.403, 5.349], [7.107, 4.222, 10.989], [1.096, 9.805, 7.433], [4.09, 7.516, 8.512], [7.354, 10.024, 5.35], [7.951, 3.012, 11.756], [2.539, 3.259, 10.116], [0.965, 2.85, 9.742], [10.402, 6.494, 5.616], [3.573, 9.461, 24.257], [8.83, 9.456, 24.269], [4.72, 0.708, 24.691], [2.462, 9.415, 20.52], [1.105, 4.016, 20.969], [-0.206, 2.456, 22.872], [3.346, 8.801, 18.699], [5.045, 5.96, 22.872], [4.716, 4.211, 24.686], [1.488, 5.934, 19.131], [3.569, 5.958, 24.256], [7.576, 2.457, 22.686], [3.173, 1.551, 17.866], [0.911, 0.708, 23.154], [8.771, 8.053, 20.084], [6.722, 6.134, 16.719], [6.916, 1.803, 18.574], [7.558, 6.12, 20.406], [-0.203, 9.458, 22.874], [7.571, 5.96, 22.685], [4.969, 0.84, 17.359], [1.427, 2.364, 18.919], [6.904, 4.192, 20.804], [0.906, 7.707, 23.15], [0.244, 4.224, 19.172], [2.684, 2.662, 20.694], [6.432, 7.697, 21.08], [2.28, 0.713, 24.63], [1.541, 6.137, 16.034], [9.973, 7.703, 24.684], [2.941, 6.095, 20.63], [4.716, 7.709, 24.687], [3.722, 4.244, 21.052], [6.371, 0.749, 21.094], [7.534, 0.709, 24.647], [7.344, 9.446, 20.573], [3.57, 2.458, 24.259], [2.94, 7.089, 14.75], [2.319, 5.955, 22.667], [0.719, 9.442, 19.169], [0.907, 4.206, 23.152], [2.325, 9.469, 22.669], [1.769, 7.956, 16.959], [5.051, 9.461, 22.877], [7.592, 2.298, 20.489], [3.149, 5.286, 16.908], [2.276, 4.21, 24.625], [8.828, 2.454, 24.269], [-0.209, 5.955, 22.869], [6.992, 6.473, 18.55], [7.531, 7.709, 24.642], [6.161, 4.209, 23.168], [9.973, 4.205, 24.686], [3.388, 0.86, 19.804], [2.323, 2.456, 22.668], [8.444, 5.253, 16.162], [2.277, 7.71, 24.619], [1.131, 0.743, 21.038], [-0.056, 0.853, 19.342], [0.435, 10.352, 15.092], [8.825, 5.954, 24.268], [9.45, 5.617, 19.818], [7.53, 4.208, 24.642], [7.58, 9.466, 22.686], [0.014, 7.487, 19.33], [9.977, 0.706, 24.689], [3.646, 7.875, 20.993], [6.165, 0.71, 23.171], [8.786, 0.413, 20.317], [5.05, 2.459, 22.878], [6.16, 7.71, 23.169], [4.556, 8.863, 13.96], [9.387, 2.767, 19.612], [1.566, 4.399, 14.786], [1.127, 7.701, 21.006], [7.005, 9.866, 14.299], [4.307, 5.822, 19.02], [6.457, 9.807, 18.744], [-0.328, 6.695, 17.319], [6.289, 1.776, 14.809], [6.355, 0.562, 17.902], [5.414, 6.951, 15.338], [3.808, 3.405, 18.495], [1.218, 3.347, 15.812], [3.581, 4.874, 11.891], [9.259, 6.59, 16.049], [7.207, 0.166, 16.626], [-0.208, 6.549, 14.935], [4.189, 4.791, 17.919], [0.648, 4.203, 17.001], [-0.355, 0.897, 15.72], [7.206, 0.696, 15.125], [2.349, 10.396, 17.05], [4.058, 8.722, 16.344], [2.811, 8.983, 17.313], [4.218, 7.825, 15.054], [8.164, 7.638, 16.044], [0.084, 2.411, 15.285], [8.722, 1.028, 14.971], [2.38, 2.478, 16.224]]}, "run_times": ["melt and quench of 2 cells with the learned potential PET-MAD, 64 runs (172 atoms): 2,562 to 6,478 s each on 4 vCPUs (AMD EPYC, Intel Xeon).", "r²SCAN relaxation, 127 runs (172 atoms): 106 to 929 s each on 16 vCPUs (AMD EPYC, Intel Xeon).", "HSE06 single point, 4 runs (172 atoms): 365 to 768 s each on 16 vCPUs (AMD EPYC, Intel Xeon)."]}